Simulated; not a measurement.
{"formula": "NiSi", "space_group": "Pmmn", "property": "core-level shift in X-ray photoemission", "of": {"line": "Si 2p", "reference": "silicon, in space group 227"}, "method": {"name": "r²SCAN without spin–orbit coupling, with a core electron lifted to the Fermi level on one atom in a supercell of 48 atoms, and the valence electrons relaxed (ΔSCF). Our own script subtracts the reference crystal's result", "program": "VASP 6.6.1, with our DFT code and pydefect 0.10.1 for a charged supercell's images", "known_error": "In our tests on 43 lines of metals it missed the measured shifts by 0.3 eV on average, and Pd's and Pt's in intermetallics were about 0.6 too high."}, "notes": ["The reference is counted from its valence band's top, so the shift is higher than it would be from its Fermi level, by up to its gap. The reference's hole is corrected for its periodic images, and that is subtracted with it.", "A positive shift is a higher binding energy than the reference's. The initial-state part is from the level's depth in the ground state, and the screening part is positive where the hole is screened less well than in the reference. Satellites, vibrations and surfaces are left out.", "The level's depth is from the crystal's own cell, and the screening part from two runs of the supercell with the same settings, with the hole and without. There the hole's atom is a species of its own, and the others may have softer PAW files.", "The reference was calculated at its measured structure.", "The remaining notes are on the crystal's structure and ground state.", "The measured crystal that matches it was made under high pressure, and may be only metastable at normal pressure.", "A real form can lie above another if it is made at high pressure or temperature. DFT can also misrank two forms, as r²SCAN puts rutile above anatase, and hcp Co above bcc."], "structure": {"origin_choice": 2, "cell": {"a": 2.963, "b": 3.272, "c": 4.669}, "sites": [["Ni", "2a", 0.25, 0.25, 0.1569], ["Si", "2a", 0.25, 0.25, 0.6566]], "relaxed_in": "r²SCAN", "starting_structure": "a measured one from the Crystallography Open Database"}, "values": {"binding_energy_from_the_fermi_level_eV": 99.72, "binding_energy_shift_eV": 0.93, "initial_state_part_eV": 1.28, "screening_part_eV": -0.35, "counted_from": "the Fermi level", "reference_counted_from": "the valence band's top"}, "ground_state": {"method": "r²SCAN", "program": "our DFT code", "energy_above_hull_meV_per_atom": 61, "magnetic_order": "none"}, "notes_on_the_results": {"notes": ["The remaining notes are on the crystal's structure and ground state.", "The crystal lies 61 meV per atom above another structure of this formula, a measured one (COD 2300558) in space group Pnma."]}, "run_times": {"this_property": ["Our DFT code, r²SCAN DFPT permittivity and Born charges with their ground state (2 atoms, 9×9×9 k-mesh, 9×9×9 k-mesh for the density and further k-points of its own for the field's response): 3 s on 4 vCPUs (AMD EPYC).", "pydefect, image-charge correction: 2 s on 4 vCPUs (AMD EPYC).", "Its runs, timed or not, include those on its reference."]}}